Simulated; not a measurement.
{"formula": "Sc3Ni2Si2", "space_group": "Pbcm", "property": "orbital make-up of the electronic states", "method": {"name": "r²SCAN, with Löwdin's projections of the states", "program": "our DFT code", "known_error": "In our tests on 61 crystals, our DFT code and VASP agreed within 0.05 eV on a centre and 1 point on a share nine times in ten, but another choice of orbitals often changes a share by 10 to 60% of itself, and typically moves a centre by 0.1 eV, or by 0.3 for an early metal's d and 0.7 for a metal's p."}, "notes": ["Our DFT code projects the states on free atoms' orbitals, made orthogonal by Löwdin's method, and our own script averages over energy, so counts and shares are approximate.", "A shell's centre is the mean energy of the middle 80% of its filled states, over all its element's atoms, and its marks are the means around their 10% and 90% points. Its count includes its share of the bonds, so a formally empty shell has one too.", "Energies are from the Fermi level, and states are counted down to −12 eV, or −17 for Sc 3d and Si 3p. A shell may have gaps between its marks, so its centre is a mean and needn't be a level. Weight in a distant band can pull a mark far out, and the centre too.", "Densities of states are of both spins, and are converged to about 5%, except beside narrow peaks and in dips. Those at the Fermi level are averaged over about 0.1 eV, so beside a steep edge they take in its tail.", "The rest of the states lies in shells that aren't named, such as most elements' outer s, or in no orbital, as between the atoms. Most metals' empty p shells aren't projected on, so their neighbours' counts and shares take in part of that weight.", "The d shell of Sc is wide enough to take in part of the neighbours' states, so its weight in the filled states and at the Fermi level can be too high."], "structure": {"cell": {"a": 5.231, "b": 7.27, "c": 11.872}, "sites": [["Sc", "4d", 0.1333, 0.2452, 0.25], ["Sc", "8e", 0.3658, 0.602, 0.103], ["Ni", "8e", 0.1226, 0.5382, 0.5897], ["Si", "4c", 0.1536, 0.25, 0], ["Si", "4d", 0.3526, 0.8927, 0.25]], "relaxed_in": "r²SCAN", "starting_structure": "a calculated one from the Alexandria database"}, "values": {"filled_shells": {"Sc 3d": {"electrons_per_atom": 1.9, "centre_eV": -1.96, "lower_mark_eV": -5.5, "upper_mark_eV": -0.2}, "Ni 3d": {"electrons_per_atom": 8.9, "centre_eV": -2.32, "lower_mark_eV": -3.6, "upper_mark_eV": -1.2}, "Si 3p": {"electrons_per_atom": 3.4, "centre_eV": -3.1, "lower_mark_eV": -5.0, "upper_mark_eV": -0.9}}, "states_at_the_fermi_level_per_eV_per_atom": 0.78, "mean_states_per_eV_per_atom_in_ranges_from_the_fermi_level": {"−1.5 to 0 eV": 0.67, "−0.3 to 0 eV": 0.82, "0 to 0.3 eV": 0.56, "0 to 1.5 eV": 0.73}, "shares_at_the_fermi_level_percent": {"Sc 3d": 54, "Ni 3d": 20, "Si 3p": 12, "the rest": 15}, "states_at_the_fermi_level_per_eV_per_atom_of_its_element": {"Sc 3d": 0.98, "Ni 3d": 0.54, "Si 3p": 0.33}}, "ground_state": {"method": "r²SCAN", "program": "our DFT code", "energy_above_hull_meV_per_atom": 15, "magnetic_order": "none"}, "notes_on_the_results": {"notes": ["Within 1.5 eV of the Fermi level the density of states, per eV and atom and averaged over about 0.1 eV, is highest (1.03) at the lower end of that range. Within 1.5 eV of the Fermi level it is lowest (0.32) at −0.85 eV."]}, "run_times": {"this_property": ["Our DFT code, r²SCAN single point with density of states, 2 runs (28 atoms, 702-point k-mesh for the density of states, spin-polarised): 7.0 min (400 k-points) and 8.7 min (105 k-points) on 16 vCPUs."]}}